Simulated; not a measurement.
{"formula": "Zr3NiRh2Al3", "space_group": "P-62m", "property": "orbital make-up of the electronic states", "method": {"name": "r²SCAN, with Löwdin's projections of the states", "program": "our DFT code", "known_error": "In our tests on 61 crystals, our DFT code and VASP agreed within 0.05 eV on a centre and 1 point on a share nine times in ten, but another choice of orbitals often changes a share by 10 to 60% of itself, and typically moves a centre by 0.1 eV, or by 0.3 for an early metal's d and 0.7 for a metal's p."}, "notes": ["Our DFT code projects the states on free atoms' orbitals, made orthogonal by Löwdin's method, and our own script averages over energy, so counts and shares are approximate.", "A shell's centre is the mean energy of the middle 80% of its filled states, over all its element's atoms, and its marks are the means around their 10% and 90% points. Its count includes its share of the bonds, so a formally empty shell has one too.", "Energies are from the Fermi level, and states are counted down to −12 eV, or −17 for Zr 4d and Al 3p. A shell may have gaps between its marks, so its centre is a mean and needn't be a level. Weight in a distant band can pull a mark far out, and the centre too.", "Densities of states are of both spins, and are converged to about 5%, except beside narrow peaks and in dips. Those at the Fermi level are averaged over about 0.1 eV, so beside a steep edge they take in its tail.", "The rest of the states lies in shells that aren't named, such as most elements' outer s, or in no orbital, as between the atoms. Most metals' empty p shells aren't projected on, so their neighbours' counts and shares take in part of that weight."], "structure": {"cell": {"a": 7.091, "c": 3.452}, "sites": [["Zr", "3f", 0.4059, 0, 0], ["Ni", "1a", 0, 0, 0], ["Rh", "2d", "1/3", "2/3", 0.5], ["Al", "3g", 0.755, 0, 0.5]], "relaxed_in": "r²SCAN", "starting_structure": "a calculated one from the Open Quantum Materials Database"}, "values": {"filled_shells": {"Zr 4d": {"electrons_per_atom": 3.0, "centre_eV": -2.49, "lower_mark_eV": -5.0, "upper_mark_eV": -0.4}, "Ni 3d": {"electrons_per_atom": 8.9, "centre_eV": -2.27, "lower_mark_eV": -3.4, "upper_mark_eV": -1.2}, "Rh 4d": {"electrons_per_atom": 8.3, "centre_eV": -3.11, "lower_mark_eV": -4.3, "upper_mark_eV": -1.6}, "Al 3p": {"electrons_per_atom": 2.3, "centre_eV": -2.94, "lower_mark_eV": -6.0, "upper_mark_eV": -0.5}}, "states_at_the_fermi_level_per_eV_per_atom": 0.49, "mean_states_per_eV_per_atom_in_ranges_from_the_fermi_level": {"−1.5 to 0 eV": 0.63, "−0.3 to 0 eV": 0.57, "0 to 0.3 eV": 0.48, "0 to 1.5 eV": 0.58}, "shares_at_the_fermi_level_percent": {"Zr 4d": 39, "Al 3p": 25, "Rh 4d": 17, "Ni 3d": 9, "the rest": 10}, "states_at_the_fermi_level_per_eV_per_atom_of_its_element": {"Zr 4d": 0.57, "Ni 3d": 0.39, "Rh 4d": 0.38, "Al 3p": 0.37}}, "ground_state": {"method": "r²SCAN", "program": "our DFT code", "energy_above_hull_meV_per_atom": 0, "magnetic_order": "none"}, "notes_on_the_results": {"notes": ["Within 1.5 eV of the Fermi level the density of states, per eV and atom and averaged over about 0.1 eV, is highest (1.00) at +1.45 eV. Within 1.5 eV of the Fermi level it is lowest (0.23) at +0.40 eV."]}, "run_times": {"this_property": ["Our DFT code, r²SCAN single point with density of states (9 atoms, 360 k-points, 2,299-point k-mesh for the density of states): 18 s on 16 vCPUs (AMD EPYC)."]}}